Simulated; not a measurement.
{"formula": "Mn2PdTe4", "space_group": "C2/m", "property": "relaxed structure and formation energy", "method": {"name": "r²SCAN", "program": "dft", "known_error": "On magnetic metals in our tests, it missed measured formation enthalpies by 0.08 eV per atom and volumes by 2% on average. Its competing phases and elements may have used any of our builds. Put on one zero, their energies agreed within 0.13 meV per atom in nine of ten, but about one magnetic run in fifty ended in another state."}, "notes": ["A learned potential took the relaxation's first steps, and DFT finished it. No distortion of lower symmetry was looked for, except any that an order of spins or orbitals brings, so the crystal may be unstable against one.", "The values with spin–orbit coupling rest on a further run, with no atom moved and the spins started along c. All the others leave it out.", "The hull is built from a list of measured and predicted phases of these elements, in the same method. Most of those were relaxed by a learned potential and then loosely by DFT, which in a few left the potential's cell as it was.", "In our tests the cohesive energies of 22 transition metals missed by 0.4 eV per atom on average, and a compound carries its elements' errors in proportion.", "The states at the Fermi level are averaged over about 0.1 eV.", "A label such as Te1 counts that element's sites, in the structure's order.", "Our list of phases has no other structure of this formula, so none was compared.", "r²SCAN can give a metal moments that are too large, or that the real one lacks, and can choose the wrong order."], "values": {"formation_energy_eV_per_atom": -0.419, "energy_above_hull_meV_per_atom": 71, "cohesive_energy_eV_per_atom": 3.22, "band_gap_eV": 0.0, "states_at_fermi_level_per_eV_per_atom": 0.42, "unenhanced_sommerfeld_coefficient_mJ_per_K2_per_mol_of_atoms": 1.0, "density_g_per_cm3": 7.01, "volume_Å3_per_atom": 24.59, "magnetic_order": "antiferromagnetic", "kind_of_order_is_decided_in_this_method": true, "net_moment_μB_per_formula_unit": 0.0, "formation_energy_with_spin_orbit_eV_per_atom": -0.414, "band_gap_with_spin_orbit_eV": 0.0, "states_at_fermi_level_with_spin_orbit_per_eV_per_atom": 0.43, "dimensions_of_bonding": 3, "is_polar": false, "nearest_neighbours_Å": {"Pd–Te": 2.72, "Mn–Te": 2.73}, "neighbours": {"Mn": "6 Te at 2.73 to 2.85 Å and 1 Pd at 3.13 Å [MnTe₆ octahedron, angles 79 to 96°]", "Pd": "6 Te (2 at 2.72 and 4 at 2.85 Å) and 2 Mn at 3.13 Å [PdTe₆ octahedron]", "Te1": "1 Pd at 2.72 Å and 3 Mn (1 at 2.73 and 2 at 2.76 Å)", "Te2": "3 Mn (2 at 2.84 and 1 at 2.85 Å) and 2 Pd at 2.85 Å"}, "shortest_distances_of_other_pairs_Å": {"Mn–Mn": 3.68}, "lowest_mixture_of_other_formulas": [{"formula": "MnTe", "space_group": "P4/nmm", "share_of_atoms": 0.571, "formation_energy_eV_per_atom": -0.607, "structure_is_from": "our own calculations"}, {"formula": "PdTe2", "space_group": "P-3m1", "share_of_atoms": 0.429, "formation_energy_eV_per_atom": -0.334, "structure_is_from": "the Materials Project"}], "energy_above_that_mixture_meV_per_atom": 71}, "structure": {"cell": {"a": 13.887, "b": 4.09, "c": 6.923, "beta": 118.92}, "sites": [["Mn", "4i", 0.2563, 0, 0.2858], ["Pd", "2a", 0, 0, 0], ["Te", "4i", 0.1128, 0, 0.4495], ["Te", "4i", 0.3634, 0, 0.0231]], "relaxed_in": "r²SCAN", "before_relaxation": {"source": "a calculated one from the Alexandria database", "space_group": "C2/m", "cell": {"a": 13.774, "b": 4.061, "c": 6.906, "beta": 119.6}, "sites": [["Mn", "4i", 0.2512, 0, 0.2725], ["Pd", "2a", 0, 0, 0], ["Te", "4i", 0.1186, 0, 0.4644], ["Te", "4i", 0.3644, 0, 0.0298]]}}, "notes_on_the_results": {"notes": ["Through its 6 Te, Mn shares a face with 1 Pd, edges with 6 Mn, and corners with 6 Pd. Through its 6 Te, Pd shares faces with 2 Mn, edges with 2 Pd, and corners with 12 Mn.", "The formation energy is relative to antiferromagnetic δ-Mn (lower in r²SCAN than its usual form), fcc Pd (ferromagnetic in r²SCAN, unlike the real metal; the moments lower that metal by about 10 meV per Pd atom) and trigonal Te.", "The MnTe in the mixture lies 49 meV per atom below its usual form, which is in space group P6_3/mmc (COD 1537607).", "The relaxed crystal is itself among the listed phases, one from Alexandria."]}, "run_times": {"relaxation_and_ground_state": ["The learned potential PET-OMat, first guess at the structure, which DFT may not use (7 atoms): 9 s on 4 vCPUs (AMD EPYC).", "r²SCAN single point (7 atoms, 60 k-points, spin-polarised): 15 s on 4 vCPUs (AMD EPYC).", "r²SCAN single point, 16 runs (spin-polarised): from 11 s (7 atoms, 288 k-points, light settings) to 31 s (14 atoms, 288 k-points) on 16 vCPUs (AMD EPYC), summing to 4.8 min.", "r²SCAN relaxation, 3 runs (spin-polarised): from 22 s (7 atoms, 240 k-points, 7 steps) to 43 s (14 atoms, 135 k-points, 6 steps) on 16 vCPUs (AMD EPYC), summing to 1.7 min.", "r²SCAN single point with band energies (14 atoms, 288 k-points, bands at 232 k-points, spin-polarised): 81 s on 16 vCPUs (AMD EPYC).", "r²SCAN single point with density of states (14 atoms, 81 k-points, 648-point k-mesh for the density of states, spin-polarised): 42 s on 16 vCPUs (AMD EPYC).", "r²SCAN+SOC single point with density of states (14 atoms, 81 k-points, 648-point k-mesh for the density of states): 2.1 min on 16 vCPUs (AMD EPYC).", "Together these used 2.9 vCPU-hours."]}}